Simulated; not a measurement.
{"formula": "Ca5Si2N6", "space_group": "C2/c", "property": "quasiparticle band gap", "method": {"name": "G₀W₀ from r²SCAN, without phonons or spin–orbit coupling", "program": "dft", "known_error": "In our tests on 44 semiconductors without heavy atoms, none an oxide, G₀W₀ from r²SCAN missed the measured band gap by 0.15 eV on average, and was more often too wide."}, "notes": ["Excitons absorb light below this gap: by some tens of meV in a covalent semiconductor, by up to several tenths of an eV in an oxide, and by 1 to 4 eV where molecular ions or separate groups, such as NO₂⁻ or VO₄³⁻, hold them.", "The DFT code gives the quasiparticle levels, and our own scripts extrapolate them in plane waves and k-points and interpolate them onto a denser mesh of k-points.", "Coordinates of k are in the reciprocal axes of the conventional cell."], "caution": "Some of these results are doubtful; see the notes after them.", "structure": {"cell": {"a": 9.788, "b": 6.029, "c": 12.696, "beta": 100.23}, "sites": [["Ca", "4e", 0, 0.119, 0.25], ["Ca", "8f", 0.0646, 0.2399, 0.9989], ["Ca", "8f", 0.1534, 0.4142, 0.7163], ["Si", "8f", 0.2233, 0.37, 0.4241], ["N", "8f", 0.0584, 0.4566, 0.3727], ["N", "8f", 0.1511, 0.0419, 0.6478], ["N", "8f", 0.2242, 0.0689, 0.4376]], "relaxed_in": "r²SCAN", "starting_structure": "a calculated one from the Materials Project"}, "values": {"band_gap_eV": 3.77, "gap_type": "indirect", "valence_top_at": "zone-boundary point k = (1, 0, 0)", "conduction_bottom_at": "Γ", "least_direct_gap_eV": 3.97, "least_direct_gap_at": "Γ", "numerical_error_eV": 0.07, "quasiparticle_weight_at_valence_top": 0.77, "quasiparticle_weight_at_conduction_bottom": 0.81, "gap_between_the_same_states_in_r²SCAN_eV": 2.67, "gap_between_the_same_states_with_bare_exchange_eV": 10.1}, "ground_state": {"method": "r²SCAN", "program": "dft", "energy_above_hull_meV_per_atom": 0, "band_gap_eV": 2.67, "magnetic_order": "none"}, "notes_on_the_results": {"notes": ["Those differ slightly, which adds to the error of any difference between the runs, and can by itself fail a check.", "On 16 k-points, with the screening and the empty bands cut off at 100 eV, G₀W₀'s gap is an unconverged 3.42 eV. Extrapolating the mesh, from 9 and 16 points, changes that by 0.00 eV. Extrapolating the basis, by runs with harder PAW files and cutoffs of up to 260 eV on a coarser mesh, and by a remainder that is fitted to higher cutoffs in small cells, changes it by +0.36 eV. The numerical error is about ±0.07 eV, mostly from the basis."]}, "run_times": {"this_property": ["G₀W₀@r²SCAN quasiparticle energies with their ground state, 2 runs (26 atoms, 925 bands, 100 eV screening cutoff): 14 s (9 k-points) and 25 s (16 k-points) on 16 vCPUs (AMD EPYC).", "G₀W₀@r²SCAN quasiparticle energies with their ground state (26 atoms, 4 k-points, 925 bands, 100 eV screening cutoff): 28 s on 4 vCPUs (AMD EPYC).", "G₀W₀@r²SCAN quasiparticle energies with their ground state (26 atoms, 4 k-points, 989 bands, 105 eV screening cutoff): 6.7 min on 4 vCPUs (AMD EPYC).", "G₀W₀@r²SCAN quasiparticle energies with their ground state (26 atoms, 4 k-points, 1,862 bands, 165 eV screening cutoff): 6.7 min on 16 vCPUs (AMD EPYC).", "G₀W₀@r²SCAN quasiparticle energies with their ground state (26 atoms, 4 k-points, 3,597 bands, 260 eV screening cutoff): 22 min on 60 vCPUs (Intel Xeon).", "r²SCAN single point with band energies (26 atoms, 30 k-points, bands at 7 k-points): 15 s on 4 vCPUs (AMD EPYC).", "Together these used 24 vCPU-hours."]}}